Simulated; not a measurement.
{"formula": "KBe3NiF9", "space_group": "P-6c2", "property": "relaxed structure and formation energy", "method": {"name": "r²SCAN+U (U = 2.4 eV on Ni)", "program": "dft", "known_error": "On oxides and halides with a U in our tests, it missed measured formation enthalpies by 0.03 eV per atom and volumes by 1% on average. Its competing phases and elements may have used any of our builds. Put on one zero, their energies agreed within 0.13 meV per atom in nine of ten, but about one magnetic run in fifty ended in another state."}, "notes": ["A learned potential took the relaxation's first steps, and DFT finished it. No distortion of lower symmetry was looked for, except any that an order of spins or orbitals brings, so the crystal may be unstable against one.", "The hull is built from a list of measured and predicted phases of these elements, in the same method. Most of those were relaxed by a learned potential and then loosely by DFT, which in a few left the potential's cell as it was.", "The energies of the metals with a U, and of O₂, F₂ and Cl₂, each have a shift that is fitted to measured formation enthalpies.", "In our tests on fluorides of Cr and Co, the method favoured the metal's higher valence by about 0.2 eV per metal atom, which bears on the energy above the hull.", "A label such as F1 counts that element's sites, in the structure's order.", "The formation energy is relative to bcc K, hcp Be, Ni's fitted energy and F₂'s fitted energy.", "Our list of phases has no other structure of this formula, so none was compared.", "In our tests on five chlorides and bromides, the gap in r²SCAN with a U was up to 1.5 eV too narrow. We have tested no fluoride, whose gap may be several eV too narrow.", "r²SCAN+U can choose the wrong magnetic order, or give one to a crystal that really has none."], "caution": "Some of these results are doubtful; see the notes after them.", "structure": {"cell": {"a": 6.547, "c": 9.594}, "sites": [["K", "2a", 0, 0, 0], ["Be", "6k", 0.4484, 0.0541, 0.25], ["Ni", "2c", "1/3", "2/3", 0], ["F", "6k", 0.4223, 0.2814, 0.25], ["F", "12l", 0.0836, 0.4115, 0.1175]], "relaxed_in": "r²SCAN+U (U = 2.4 eV on Ni)", "before_relaxation": {"source": "a guess, made by putting other elements into another crystal's structure, and relaxing or resizing it with learned potentials", "space_group": "P-6c2", "cell": {"a": 6.546, "c": 9.586}, "sites": [["K", "2a", 0, 0, 0], ["Be", "6k", 0.4489, 0.054, 0.25], ["Ni", "2c", "1/3", "2/3", 0], ["F", "6k", 0.4221, 0.2807, 0.25], ["F", "12l", 0.0824, 0.4124, 0.1164]]}}, "values": {"formation_energy_eV_per_atom": -3.228, "energy_above_hull_meV_per_atom": 0, "band_gap_eV": 5.72, "gap_is_direct": true, "least_direct_gap_eV": 5.72, "density_g_per_cm3": 2.76, "volume_Å3_per_atom": 12.72, "magnetic_order": "antiferromagnetic", "kind_of_order_is_decided_in_this_method": false, "net_moment_μB_per_formula_unit": 0.0, "dimensions_of_bonding": 3, "is_polar": false, "nearest_neighbours_Å": {"Be–F": 1.53, "Ni–F": 2.0, "K–F": 2.71}, "neighbours": {"K": "12 F (6 at 2.71 and 6 at 3.42 Å)", "Be": "4 F (2 at 1.53, 1 at 1.56 and 1 at 1.58 Å) [BeF₄ tetrahedron]", "Ni": "6 F at 2.00 Å [NiF₆ octahedron]", "F1": "2 Be at 1.56 and 1.58 Å (133° apart) and 2 K at 3.42 Å", "F2": "1 Be at 1.53 Å, 1 Ni at 2.00 Å and 1 K at 2.71 Å"}, "shortest_distances_of_other_pairs_Å": {"Be–Be": 2.88, "Be–Ni": 3.29, "K–Be": 3.67, "K–Ni": 3.78}, "lowest_mixture_of_other_formulas": [{"formula": "BeF2", "space_group": "P3_121", "share_of_atoms": 0.643, "formation_energy_eV_per_atom": -3.517, "structure_is_from": "the Materials Project"}, {"formula": "KNiF3", "space_group": "Pm-3m", "share_of_atoms": 0.357, "formation_energy_eV_per_atom": -2.675, "structure_is_from": "the Materials Project"}], "energy_above_that_mixture_meV_per_atom": -12}, "notes_on_the_results": {"notes": ["The lowest orders that were compared lie within 1 meV per magnetic atom of each other, so in this method the crystal would order only below about 10 K, if at all, unless other pairs of spins couple more strongly.", "Through its 4 F, Be shares corners with 2 Be (Be–F–Be 133°) and 2 Ni. Through its 6 F, Ni shares corners with 6 Be. That count leaves out K.", "The relaxed crystal is itself among the listed phases, one built by analogy with a form of KZnBe₃F₉.", "The magnetic order is undecided, since the lowest states are too close to rank with confidence.", "The gap depends on the order: in r²SCAN+U and on the same k-points, another state, with a net moment of 2.0 μB per formula unit, has a gap that is 0.11 eV narrower.", "Occupations of the d shells' natural orbitals, out of 1 for each spin, with U = 2.4 eV on Ni: Ni, majority 1.00 × 5 and minority 1.00 × 3, 0.09 × 2.", "The band gap is direct, at a point near k = (0.32, 0.32, 0.26). The valence bands are as high at M, to within 0.01 eV. The conduction bands are as low at a point near k = (0.33, 0.33, 0.49), to within 0.01 eV. Here k is in the reciprocal axes of the conventional cell."]}, "run_times": {"relaxation_and_ground_state": ["The learned potential PET-OMat, first guess at the structure, which DFT may not use (28 atoms): 11 s on 4 vCPUs (AMD EPYC).", "r²SCAN+U single point, 5 runs (spin-polarised): from 28 s (28 atoms, 18 k-points, light settings) to 42 s (28 atoms, 48 k-points) on 4 vCPUs (Intel Xeon), summing to 2.8 min.", "r²SCAN+U single point, 5 runs (spin-polarised): from 19 s to 39 s (both of those: 56 atoms, 16 k-points, light settings) on 16 vCPUs (Intel Xeon), summing to 2.3 min.", "r²SCAN+U relaxation (28 atoms, 48 k-points, spin-polarised, 6 steps): 23 s on 16 vCPUs (Intel Xeon).", "r²SCAN+U single point (28 atoms, 18 k-points, light settings): 34 s on 4 vCPUs (Intel Xeon).", "r²SCAN+U single point with band energies, 2 runs (28 atoms, 144 k-points, spin-polarised): 63 s (bands at 69 k-points) and 77 s (bands at 53 k-points) on 16 vCPUs (Intel Xeon).", "Together these used 94 vCPU-minutes."]}}